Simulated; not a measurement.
{"material": "amorphous SiO₂/largely crystalline HfO₂ with an oxide layer of 50% Be and 50% Mg", "family": "dipole layers between amorphous silica and largely crystalline hafnia", "design": {"dopant": "Mg", "codopant": "Be", "share": 50}, "added_cations_1e14_per_cm2": {"Be": 3.63, "Mg": 3.63}, "method": "Learned potentials made this structure. NEP89 quenched the two films, and PET-MAD relaxed them, and then, with every mass set to 25 u, melted the middle of the stack at 5000 K, held it at 3200 K for 4.5 ps, cooled it to 1400 K in 9 ps and then to 100 K, and relaxed it. r²SCAN at 500 eV (PAW, Γ point, dipole correction) then relaxed it for up to 12 steps, towards 0.12 eV/Å. Atoms tagged 0 stayed where the potentials put them, and those tagged 2 moved as one body. The undoped stacks' and crystalline oxides' values were calculated beforehand in the DFT code, with the same PAW files. A threshold shift is the vacuum step of a blank, which is the same stack with a layer of HfO₂, less this stack's.", "check_against_measurements": "This method missed its check: for six elements, differences between mean shifts were 0.32 V off, where 0.25 was allowed and predicting no change gives 0.44. That supports a large change's direction, and not its size. The other quantities are unchecked. No measured shift was compared for Be.", "limits": "There is no silicon channel, gate metal or fixed charge, and the layer was put at the interface by hand. The potentials have no explicit long-range electrostatics. PET-MAD's energies favour large dipoles more than r²SCAN's do, so it probably exaggerates differences between layers. The slab's free faces can set its gap. The melt's height is fixed by an assumed volume for each oxide, which the added thickness mostly repeats.", "note": "This is one small glass. Its step scatters from glass to glass by 0.6 to 1.2 V, depending on the layer, so only the mean of many is a prediction. A state's shares are as the DFT code divides it among the atoms, and another division would give other shares.", "zero_of_the_shifts": "The blank only adds HfO₂ to HfO₂, which should shift nothing, yet its vacuum step lies 0.26 ± 0.05 V from that of the stack with no layer, for an unknown cause. So the zero of these shifts is unsure by about that much, and those from the blank were mostly more negative than the measured ones. This layer's mean shift is negative from the blank and positive from the stack with no layer, so the calculation doesn't show which way it moves a threshold.", "threshold_shift_of_all_cells_V": {"mean": -0.134, "standard_error": 0.073, "cells": 125, "mean_from_the_stack_with_no_layer": 0.137}, "r2SCAN": {"vacuum_step_hafnia_less_silica_eV": -1.28, "slab_gap_eV": 4.025, "highest_filled_state_shares": {"Si": 0.0, "O": 0.95, "Hf": 0.05, "Be": 0.0, "Mg": 0.0}, "lowest_empty_state_shares": {"Si": 0.02, "O": 0.43, "Hf": 0.54, "Be": 0.01, "Mg": 0.01}, "threshold_shift_V": -0.637, "largest_force_left_eV_per_angstrom": 0.049, "dopants": {"Be": {"effective_coordination_number": 3.21, "oxygen_bond_angstrom": 1.586, "share_of_its_oxygens_on_Si": 0.83, "share_of_its_oxygens_on_Hf": 0.25}, "Mg": {"effective_coordination_number": 4.11, "oxygen_bond_angstrom": 2.015, "share_of_its_oxygens_on_Si": 0.67, "share_of_its_oxygens_on_Hf": 0.67}}, "Si_O_Si_bridges": 38, "oxygens_on_one_Si": 20, "O_O_bonds": 0}, "structure_from_the_learned_potentials": {"cell_angstrom": [10.5, 10.5, 27.0], "elements": "Si Si O O Si O Si O O O O O Si O O O Si O O O O Si O O Si O O O O O Si O O O O O O Si O O Si O O O Si O O O O O O Si O Si O O O Si O Si Si O Si Si Si Si Si O Si O Si O O O O Hf O Hf O O Hf O O Hf Hf Hf O Hf Hf O Hf O O O O O O O O Hf Hf O O O Hf Hf O Hf O O O O O Hf O O Hf Hf O O O Hf O O O O O Hf O O O Hf Hf O O O O Hf Hf Hf O O O O Be O Mg O Be O Be O Mg Mg O Be O Mg O O", "tags": "1110110010101001010011110011100110001110111001110010000001111010000001102221222211111211211112222121222122122211211222111121112111222122112121211111111111111111", "positions_angstrom": [[6.42, 6.54, 15.65], [9.847, 3.008, 11.578], [9.395, 7.705, 9.85], [8.092, 8.083, 7.541], [0.066, 2.332, 8.815], [0.041, 6.689, 12.065], [3.524, 4.917, 7.566], [3.116, 3.634, 6.622], [1.68, 9.48, 9.74], [4.098, 6.416, 5.074], [4.053, 3.242, 11.106], [0.769, 2.7, 5.645], [2.483, 7.785, 14.52], [2.774, 8.664, 6.044], [2.64, 6.227, 7.207], [7.649, 1.629, 9.498], [5.498, 5.743, 5.706], [10.331, 3.38, 10.102], [1.29, 6.825, 5.118], [4.812, 10.078, 5.638], [4.107, 8.551, 10.203], [4.433, 4.624, 10.331], [7.501, 2.348, 14.599], [3.561, 0.604, 10.595], [6.309, 0.128, 5.832], [5.06, 5.32, 7.213], [5.784, 8.277, 12.284], [1.157, 6.89, 14.622], [3.347, 4.752, 9.159], [6.863, 2.955, 7.276], [2.055, 2.389, 6.601], [5.132, 1.958, 9.023], [5.972, 7.869, 14.951], [10.346, 6.828, 7.46], [1.585, 2.335, 8.159], [8.13, 5.674, 8.554], [2.98, 7.846, 16.06], [7.458, 1.102, 11.029], [5.933, 1.498, 11.515], [6.619, 6.899, 5.65], [9.778, 7.942, 11.446], [10.301, 0.884, 9.443], [6.31, 7.105, 9.895], [3.594, 10.123, 8.073], [2.75, 7.057, 5.813], [7.814, 5.37, 11.219], [5.909, 4.553, 9.72], [8.522, 8.014, 12.599], [6.418, 1.572, 5.073], [9.166, 7.465, 5.219], [8.501, 2.081, 11.861], [3.431, 10.082, 6.467], [10.021, 4.987, 5.708], [7.791, 7.989, 5.933], [2.642, 0.963, 6.103], [6.151, 4.342, 5.099], [6.517, 0.387, 7.418], [3.218, 0.027, 14.579], [9.609, 4.136, 12.796], [3.208, 9.803, 9.612], [4.656, 1.8, 10.566], [9.66, 3.036, 7.628], [7.119, 5.647, 9.852], [9.029, 7.041, 8.38], [10.364, 6.546, 5.849], [6.956, 3.012, 5.642], [6.589, 1.735, 8.303], [8.534, 3.008, 5.246], [9.867, 3.431, 6.054], [0.413, 2.08, 12.407], [5.189, 7.615, 10.911], [7.341, 9.453, 5.38], [6.106, 7.283, 21.921], [8.498, 9.032, 19.913], [3.298, 0.282, 21.868], [2.994, 3.358, 14.134], [5.776, 2.033, 20.11], [9.915, 0.279, 20.399], [6.105, 0.283, 21.921], [3.248, 9.034, 19.911], [8.571, 5.493, 17.783], [2.946, 3.786, 16.132], [9.921, 5.475, 16.248], [3.587, 2.024, 17.527], [0.795, 3.847, 16.714], [7.249, 9.032, 21.498], [4.313, 7.33, 18.248], [6.476, 0.6, 15.133], [4.664, 7.283, 20.394], [4.73, 9.996, 14.378], [3.329, 9.056, 17.766], [1.731, 5.646, 17.398], [7.198, 5.473, 14.612], [5.776, 5.532, 20.109], [3.248, 2.034, 19.912], [0.856, 0.279, 21.924], [3.248, 5.536, 19.912], [1.361, 9.09, 17.66], [8.546, 3.784, 21.873], [6.168, 3.739, 15.378], [2.001, 5.53, 21.499], [6.105, 3.784, 21.922], [0.526, 9.031, 20.111], [2.784, 0.169, 16.145], [7.25, 5.532, 21.499], [2.001, 2.03, 21.499], [0.804, 3.587, 14.684], [7.25, 2.032, 21.499], [0.856, 3.781, 21.927], [3.296, 3.782, 21.867], [2.539, 4.925, 12.99], [5.178, 5.523, 16.143], [8.497, 2.034, 19.914], [3.694, 5.506, 17.619], [2.773, 1.329, 13.731], [3.297, 7.283, 21.87], [9.913, 7.28, 20.399], [4.664, 3.784, 20.395], [4.338, 0.257, 18.221], [7.384, 3.755, 17.182], [5.039, 2.011, 15.939], [0.497, 7.293, 16.709], [0.525, 5.53, 20.112], [2.197, 9.348, 13.965], [10.07, 8.899, 15.878], [7.305, 6.753, 16.967], [0.525, 2.031, 20.114], [9.641, 2.374, 14.188], [7.464, 10.014, 13.85], [9.811, 0.496, 18.188], [0.857, 7.28, 21.924], [2.002, 9.029, 21.498], [9.913, 3.78, 20.4], [9.812, 7.082, 18.27], [8.546, 7.283, 21.874], [8.547, 0.281, 21.872], [3.702, 7.306, 13.547], [8.44, 2.032, 17.786], [4.665, 0.284, 20.396], [0.435, 0.17, 16.626], [5.776, 9.033, 20.108], [7.356, 0.646, 16.848], [8.497, 5.535, 19.914], [1.587, 2.012, 17.39], [7.307, 9.146, 12.411], [4.407, 3.743, 18.273], [1.037, 0.25, 12.749], [9.82, 3.764, 18.278], [0.364, 10.119, 10.076], [10.457, 9.465, 11.575], [3.551, 6.008, 12.684], [4.858, 3.802, 13.906], [9.219, 9.269, 14.164], [0.682, 5.402, 13.324], [7.629, 10.05, 11.204], [5.126, 8.332, 13.762], [4.376, 6.051, 11.315], [8.324, 5.89, 12.902], [10.367, 0.49, 14.429], [9.779, 2.235, 16.221]]}, "structure_after_r2SCAN": {"cell_angstrom": [10.5, 10.5, 27.0], "elements": "Si Si O O Si O Si O O O O O Si O O O Si O O O O Si O O Si O O O O O Si O O O O O O Si O O Si O O O Si O O O O O O Si O Si O O O Si O Si Si O Si Si Si Si Si O Si O Si O O O O Hf O Hf O O Hf O O Hf Hf Hf O Hf Hf O Hf O O O O O O O O Hf Hf O O O Hf Hf O Hf O O O O O Hf O O Hf Hf O O O Hf O O O O O Hf O O O Hf Hf O O O O Hf Hf Hf O O O O Be O Mg O Be O Be O Mg Mg O Be O Mg O O", "tags": "1110110010101001010011110011100110001110111001110010000001111010000001102221222211111211211112222121222122122211211222111121112111222122112121211111111111111111", "positions_angstrom": [[6.543, 6.402, 15.531], [9.919, 2.908, 11.497], [9.437, 7.716, 9.806], [8.092, 8.083, 7.541], [0.068, 2.297, 8.78], [0.1, 6.574, 11.94], [3.524, 4.917, 7.566], [3.116, 3.634, 6.622], [1.708, 9.478, 9.775], [4.098, 6.416, 5.074], [4.089, 3.168, 11.092], [0.769, 2.7, 5.645], [2.585, 7.657, 14.351], [2.774, 8.664, 6.044], [2.64, 6.227, 7.207], [7.672, 1.628, 9.473], [5.498, 5.743, 5.706], [10.352, 3.358, 10.039], [1.29, 6.825, 5.118], [4.812, 10.078, 5.638], [4.126, 8.475, 10.15], [4.464, 4.539, 10.282], [7.62, 2.204, 14.45], [3.627, 0.522, 10.619], [6.309, 0.128, 5.832], [5.06, 5.32, 7.213], [5.869, 8.19, 12.187], [1.264, 6.759, 14.427], [3.344, 4.698, 9.15], [6.863, 2.955, 7.276], [2.055, 2.389, 6.601], [5.137, 1.915, 9.025], [6.072, 7.739, 14.856], [10.346, 6.828, 7.46], [1.585, 2.335, 8.159], [8.13, 5.674, 8.554], [3.058, 7.691, 15.891], [7.512, 1.024, 10.976], [6.0, 1.434, 11.503], [6.619, 6.899, 5.65], [9.843, 7.858, 11.386], [10.3, 0.836, 9.387], [6.33, 7.037, 9.81], [3.594, 10.123, 8.073], [2.75, 7.057, 5.813], [7.792, 5.262, 11.183], [5.924, 4.463, 9.645], [8.58, 7.892, 12.5], [6.418, 1.572, 5.073], [9.166, 7.465, 5.219], [8.604, 1.945, 11.812], [3.431, 10.082, 6.467], [10.021, 4.987, 5.708], [7.791, 7.989, 5.933], [2.642, 0.963, 6.103], [6.151, 4.342, 5.099], [6.517, 0.387, 7.418], [3.349, -0.112, 14.402], [9.686, 4.024, 12.71], [3.242, 9.757, 9.606], [4.707, 1.728, 10.572], [9.66, 3.036, 7.628], [7.115, 5.573, 9.818], [9.029, 7.041, 8.38], [10.364, 6.546, 5.849], [6.956, 3.012, 5.642], [6.589, 1.735, 8.303], [8.534, 3.008, 5.246], [9.867, 3.431, 6.054], [0.534, 1.985, 12.254], [5.225, 7.54, 10.838], [7.341, 9.453, 5.38], [6.274, 7.081, 21.716], [8.666, 8.83, 19.709], [3.466, 0.08, 21.664], [3.114, 3.23, 13.949], [5.945, 1.831, 19.905], [10.083, 0.077, 20.194], [6.273, 0.081, 21.717], [3.416, 8.832, 19.707], [8.722, 5.313, 17.584], [3.087, 3.628, 15.949], [10.06, 5.311, 16.043], [3.729, 1.84, 17.343], [0.943, 3.691, 16.527], [7.417, 8.83, 21.294], [4.457, 7.141, 18.046], [6.602, 0.458, 14.994], [4.832, 7.081, 20.19], [4.856, 9.85, 14.222], [3.484, 8.875, 17.587], [1.872, 5.486, 17.202], [7.326, 5.352, 14.49], [5.945, 5.33, 19.904], [3.416, 1.832, 19.707], [1.024, 0.077, 21.72], [3.416, 5.334, 19.708], [1.517, 8.943, 17.49], [8.714, 3.582, 21.668], [6.3, 3.594, 15.218], [2.169, 5.328, 21.295], [6.273, 3.582, 21.718], [0.694, 8.829, 19.907], [2.923, 0.022, 15.963], [7.419, 5.33, 21.295], [2.169, 1.828, 21.295], [0.944, 3.419, 14.512], [7.418, 1.83, 21.295], [1.024, 3.579, 21.723], [3.464, 3.58, 21.663], [2.64, 4.825, 12.864], [5.315, 5.367, 16.0], [8.666, 1.832, 19.71], [3.827, 5.314, 17.454], [2.915, 1.193, 13.558], [3.466, 7.081, 21.666], [10.081, 7.078, 20.195], [4.833, 3.582, 20.19], [4.502, 0.067, 18.014], [7.53, 3.585, 17.01], [5.176, 1.86, 15.755], [0.65, 7.141, 16.526], [0.694, 5.329, 19.908], [2.326, 9.216, 13.786], [10.23, 8.743, 15.686], [7.439, 6.6, 16.842], [0.693, 1.829, 19.91], [9.751, 2.221, 14.053], [7.602, 9.898, 13.708], [9.961, 0.32, 17.996], [1.025, 7.078, 21.72], [2.17, 8.827, 21.294], [10.082, 3.578, 20.196], [9.977, 6.894, 18.08], [8.715, 7.081, 21.669], [8.715, 0.079, 21.667], [3.83, 7.18, 13.428], [8.584, 1.858, 17.607], [4.833, 0.082, 20.192], [0.598, 0.005, 16.45], [5.944, 8.831, 19.904], [7.495, 0.471, 16.693], [8.666, 5.333, 19.71], [1.733, 1.85, 17.204], [7.387, 9.04, 12.294], [4.564, 3.547, 18.078], [1.198, 0.168, 12.592], [9.98, 3.588, 18.086], [0.348, 10.066, 10.032], [10.484, 9.39, 11.556], [3.674, 5.884, 12.604], [4.973, 3.711, 13.761], [9.378, 9.17, 13.979], [0.778, 5.267, 13.167], [7.66, 9.963, 11.083], [5.241, 8.217, 13.665], [4.451, 5.972, 11.238], [8.424, 5.778, 12.818], [10.524, 0.36, 14.271], [9.912, 2.084, 16.054]]}, "run_times": ["melt and quench of 2 cells with the learned potential PET-MAD, 64 runs (160 atoms): 2,148 to 7,943 s each on 4 vCPUs (AMD EPYC, Intel Xeon).", "r²SCAN relaxation, 126 runs (160 atoms): 101 to 791 s each on 16 vCPUs (AMD EPYC, Intel Xeon).", "HSE06 single point, 4 runs (160 atoms): 426 to 880 s each on 16 vCPUs (AMD EPYC, Intel Xeon)."]}